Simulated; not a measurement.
{"formula": "KZn2TlSb2", "space_group": "P-3m1", "property": "Bader charges", "method": {"name": "r²SCAN+rVV10, with Bader's analysis of the density", "program": "our DFT code", "known_error": "In our tests on over 100 crystals, our DFT code's and VASP's mean charges of an element differed by 0.01 e in the median, and by about 0.3 e at most, in perchlorates, where our DFT code's match a calculation with all the electrons."}, "notes": ["A Bader charge is not an oxidation state: in a salt it's usually smaller, and in an alloy it also counts how the atoms share the space.", "Our own script averages the atoms' charges, and gives any maximum of the density on a bond between two like atoms of a non-metal or metalloid to those atoms.", "The values leave out spin–orbit coupling.", "The remaining notes are on the crystal's structure and ground state.", "Without spin–orbit coupling, a narrow gap in r²SCAN+rVV10 of a compound of Sb, Te, Hg or Tl can be too wide as well as too narrow.", "With spin–orbit coupling a gap in r²SCAN+rVV10 is usually too narrow, so it needn't be nearer the real one than the gap without."], "values": {"mean_charges_e": {"K": 0.77, "Zn": 0.23, "Tl": 0.33, "Sb": -0.78}, "mean_basin_volumes_Å3": {"K": 22.9, "Zn": 20.8, "Tl": 32.0, "Sb": 40.7}}, "structure": {"cell": {"a": 4.497, "c": 10.15}, "sites": [["K", "1a", 0, 0, 0], ["Zn", "2d", "1/3", "2/3", 0.2638], ["Tl", "1b", 0, 0, 0.5], ["Sb", "2d", "1/3", "2/3", 0.7449]], "relaxed_in": "r²SCAN+rVV10", "starting_structure": "a calculated one from the Alexandria database"}, "ground_state": {"method": "r²SCAN+rVV10", "program": "our DFT code", "energy_above_hull_meV_per_atom": 17, "magnetic_order": "none"}, "run_times": {"this_property": ["Our DFT code, r²SCAN+rVV10 single point with Bader charges (6 atoms, 243 k-points): 12 s on 4 vCPUs (AMD EPYC)."]}}